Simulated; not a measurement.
{"formula": "Sr2AuSb", "space_group": "Fm-3m", "property": "electronic permittivity and Born charges", "method": {"name": "HSE06 perturbation theory, with the ions held, on the structure from r²SCAN+rVV10", "program": "dft", "known_error": "In our tests of HSE06 on 19 crystals without moments, the electronic permittivity was typically 2% from the measured one, and at worst 35% too low."}, "notes": ["The indices and the reflectance, at normal incidence, hold well below the gap and above the vibrations, and the polarisability is by Clausius and Mossotti's relation.", "The structure's stability wasn't tested in HSE06.", "The values leave out spin–orbit coupling.", "The remaining notes are on the crystal's structure and ground state.", "Without spin–orbit coupling, a narrow gap in r²SCAN+rVV10 of a compound of Sb, Te, Hg or Tl can be too wide as well as too narrow.", "With spin–orbit coupling a gap in r²SCAN+rVV10 is usually too narrow, so it needn't be nearer the real one than the gap without."], "caution": "Some of these results are doubtful; see the notes after them.", "values": {"electronic_permittivity": 18.8, "refractive_index": 4.33, "principal_refractive_indices": [4.334, 4.334, 4.334], "birefringence": 0.0, "reflectance_below_the_gap": 0.391, "electronic_polarisability_Å3_per_formula_unit": 24.6, "electronic_permittivity_tensor": [[18.8, 0, 0], [0, 18.8, 0], [0, 0, 18.8]], "born_charges_e": [{"site": "Sr", "mean": 2.69}, {"site": "Au", "mean": -0.81}, {"site": "Sb", "mean": -4.58}]}, "structure": {"cell": {"a": 7.834}, "sites": [["Sr", "8c", 0.25, 0.25, 0.25], ["Au", "4a", 0, 0, 0], ["Sb", "4b", 0.5, 0.5, 0.5]], "relaxed_in": "r²SCAN+rVV10", "starting_structure": "a calculated one from the Materials Project"}, "ground_state": {"method": "r²SCAN+rVV10", "program": "dft", "energy_above_hull_meV_per_atom": 16, "magnetic_order": "none"}, "notes_on_the_results": {"notes": ["Where the gap without exact exchange is narrow or closed, as it is here, HSE06's electronic permittivity can be far off."]}, "run_times": {"this_property": ["HSE06 single point (4 atoms, 4×4×4 k-mesh): 6 s on 16 vCPUs (Intel Xeon).", "HSE06 DFPT permittivity and Born charges with their ground state (4 atoms, 4×4×4 k-mesh, 12×12×12 k-mesh for the field's response in a reduced basis, 18×18×18 k-mesh for the sum of the electric susceptibility, 3×3×3 k-mesh for the exact exchange in that response): 4.7 min on 16 vCPUs (Intel Xeon).", "Together these used 77 vCPU-minutes."]}}